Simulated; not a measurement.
{"material": "amorphous Bi₅₆Ta₄₄ oxide", "family": "optical oxide films and glasses", "design": {"base": "Bi", "second": "Ta", "second_percent": 44, "third": null, "third_percent": 0, "fourth": null, "fourth_percent": 0}, "nominal_atomic_percent": {"Bi": 19.05, "O": 65.99, "Ta": 14.97}, "method": "One cell of this glass, which learned potentials quenched from the melt and DFT then relaxed. One cell's values scatter about the glass's. Springs kept the hot anions from pairing. So fast a quench leaves more disorder than a real glass has, and the composition may really crystallise or unmix. VASP then calculated the cells in r²SCAN+rVV10 at one k-point, without spin. A cell counts as relaxed if no force is over 0.15 eV/Å. A learned potential proposes how the ions follow a strain or a field, and directions in which it slides are pinned. That can leave one cell's modulus a fifth too high. The moduli are Voigt's averages, an upper bound. Neighbours are counted within 1.32 times the cation's usual distance to its three nearest anions, and their means are over the cations. The mean bond length averages each kind of bond's median. The formation energy is from the elements' crystals and molecules, whose runs had their own cutoff and k-meshes, with no correction. The electrons' responses are plain r²SCAN's. The spectrum is of independent electrons on a finer mesh, with the empty bands raised by HSE06's shift. Tauc's line is fitted where α is 30,000 to 200,000 per cm, and no gap is given where it ends well below the cells' lowest transitions. The index is at 633 nm, from ε∞ in a finite field, with that spectrum's dispersion.", "check_against_measurements": {"summary": "Against measurements on dense films and bulk glasses of oxides and oxynitrides, this method's mean error, and its root-mean-square error in a change, were: density 1% low and 5% (45 cases); Young's modulus 18% low and 21% (29 cases); index 1% high and 3% (34 cases); dielectric constant κ 3% low and 37% (76 cases); Tauc gap 13% low and 23% (31 cases, and 1 with no value). Over amorphous materials of all sorts, they were 1% high and 2% for 50 bond lengths, and 1% high and 13% for 53 coordination numbers. No formation energy or thermal conductivity was compared.", "properties": {"density": {"bar": "met", "least_change_taken_as_resolved": "12%"}, "Young's modulus": {"bar": "missed, with an error in a change of 21% (23% among films), against a bar of 11% and 64% for predicting no change", "least_change_taken_as_resolved": "26%"}, "refractive index": {"bar": "missed, with an error in a change of 4.1% among films, against a bar of 3.5% and 19% for predicting no change", "least_change_taken_as_resolved": "7%"}, "dielectric constant κ": {"bar": "missed, with an error in a change of 37% (45% among films), against a bar of 15% and 90% for predicting no change", "least_change_taken_as_resolved": "57%"}, "Tauc gap": {"bar": "missed, with an error in a change of 23%, against a bar of 9% and 39% for predicting no change", "least_change_taken_as_resolved": "26%"}, "mean bond length": {"bar": "missed, with an error in a change of 2.7% among films, against a bar of 2% and 22% for predicting no change", "least_change_taken_as_resolved": "4%"}, "mean coordination number": {"bar": "missed, with an error in a change of 13% (15% among films), against a bar of 10% and 69% for predicting no change", "least_change_taken_as_resolved": "17%"}}}, "atoms_in_the_cell": {"Bi": 19, "O": 66, "Ta": 15}, "density_g_per_cm3": 8.236, "youngs_modulus_gpa": 76.543, "mean_coordination": 5.559, "mean_bond_length_angstrom": 2.162, "formation_energy_ev_per_atom": -2.249, "bulk_modulus_gpa": 61.986, "shear_modulus_gpa": 29.572, "hse06_gap_between_levels_at_gamma_ev": 3.927, "failures": ["It gave no response to a field. Its Born charges missed their sum rule by over 0.1 e an atom, as a stalled run's can, and it is left out."], "structure_from_the_learned_potential": {"cubic_cell_side_angstrom": 11.805, "positions_angstrom": {"Bi": [[4.766, 1.123, 8.629], [3.785, 7.533, 0.572], [3.864, 3.554, 11.243], [7.38, 1.793, 11.297], [9.342, 8.209, 1.862], [0.822, 9.605, 3.971], [6.685, 7.539, 7.092], [9.809, 2.356, 8.752], [8.685, 5.935, 10.547], [2.106, 1.015, 5.433], [5.026, 10.669, 5.936], [5.937, 1.45, 2.878], [4.815, 4.397, 5.266], [8.682, 6.195, 4.704], [11.039, 7.414, 6.908], [9.974, 0.052, 3.164], [7.768, 1.18, 5.882], [1.653, 0.049, 9.723], [7.819, 10.946, 9.112]], "O": [[5.55, 3.201, 7.169], [10.332, 4.94, 2.803], [4.759, 5.791, 0.056], [1.704, 7.517, 7.708], [8.328, 3.341, 7.422], [3.445, 2.256, 1.148], [7.811, 9.415, 0.809], [7.18, 0.134, 1.807], [5.778, 3.49, 0.7], [1.15, 2.79, 6.052], [4.012, 10.768, 9.245], [10.326, 1.666, 6.675], [4.578, 11.646, 1.58], [10.26, 9.857, 2.672], [10.979, 4.001, 7.806], [10.214, 2.838, 4.392], [11.168, 7.481, 9.061], [9.181, 11.502, 5.312], [9.401, 2.529, 1.452], [3.108, 1.733, 9.818], [5.691, 3.086, 9.906], [11.671, 11.492, 4.536], [6.658, 5.625, 8.399], [3.314, 7.702, 10.137], [0.123, 1.379, 10.434], [8.835, 7.256, 6.617], [5.434, 6.869, 2.316], [11.653, 3.496, 0.339], [2.141, 4.551, 1.076], [4.222, 8.434, 7.54], [5.744, 9.521, 2.614], [0.472, 6.576, 1.955], [7.8, 2.154, 3.86], [2.222, 9.441, 5.597], [6.474, 11.498, 11.04], [7.45, 4.549, 2.808], [4.998, 9.155, 11.59], [9.78, 11.39, 8.138], [9.392, 1.011, 11.152], [11.147, 5.142, 5.386], [2.227, 10.714, 2.801], [3.446, 2.882, 4.518], [2.092, 11.633, 0.01], [8.336, 3.883, 10.07], [1.95, 1.646, 2.878], [11.494, 0.567, 1.493], [6.445, 6.469, 5.134], [6.381, 8.849, 9.206], [0.719, 0.131, 7.063], [7.513, 5.884, 0.468], [1.38, 7.016, 4.859], [1.219, 6.248, 10.893], [1.159, 9.393, 10.087], [3.554, 5.85, 6.136], [10.518, 7.311, 4.017], [7.609, 1.349, 9.131], [1.302, 4.431, 3.52], [4.202, 8.009, 4.647], [7.907, 7.716, 3.359], [3.725, 0.694, 6.83], [6.037, 0.317, 4.705], [10.422, 5.826, 11.712], [6.55, 11.269, 7.354], [4.418, 4.458, 2.765], [6.539, 9.143, 5.352], [11.087, 9.475, 6.428]], "Ta": [[10.814, 11.346, 6.564], [4.552, 9.023, 9.406], [0.148, 5.966, 3.802], [2.882, 7.664, 6.07], [9.119, 3.504, 2.972], [2.743, 0.304, 1.639], [2.742, 3.455, 2.69], [0.371, 5.338, 0.5], [6.077, 5.168, 1.504], [10.942, 1.718, 0.195], [6.262, 10.439, 0.891], [11.213, 3.327, 6.088], [5.922, 8.091, 3.816], [1.191, 7.695, 9.55], [6.805, 3.8, 8.468]]}}, "structure_relaxed_by_dft": {"cubic_cell_side_angstrom": 11.6, "positions_angstrom": {"Bi": [[4.724, 1.049, 8.567], [3.602, 7.224, 0.654], [3.318, 3.451, 10.77], [7.2, 1.742, 11.259], [9.249, 8.019, 1.8], [0.724, 9.391, 3.963], [6.548, 7.436, 7.04], [9.603, 2.591, 8.641], [8.475, 6.062, 10.193], [2.116, 0.954, 5.302], [4.95, 10.512, 5.808], [5.734, 1.595, 2.797], [4.748, 4.29, 5.309], [8.531, 6.033, 4.65], [10.883, 7.183, 6.823], [9.803, 0.096, 3.056], [7.575, 1.26, 5.851], [1.578, 11.421, 9.333], [7.762, 10.846, 9.071]], "O": [[5.334, 3.08, 7.227], [10.642, 4.619, 2.36], [4.561, 5.375, 0.125], [1.629, 7.386, 7.684], [8.097, 3.57, 7.332], [3.546, 2.278, 0.954], [7.704, 9.329, 0.772], [7.039, 0.293, 1.657], [6.333, 3.274, 1.177], [1.208, 2.759, 5.964], [3.909, 10.495, 9.146], [10.107, 1.718, 6.611], [4.461, 11.434, 1.548], [10.183, 9.684, 2.665], [10.834, 4.139, 7.609], [10.134, 2.791, 4.206], [10.858, 7.274, 8.984], [8.989, 11.377, 5.208], [9.202, 2.404, 1.269], [2.86, 1.686, 9.452], [5.427, 3.05, 9.994], [11.489, 11.403, 4.441], [6.31, 5.572, 8.481], [3.232, 7.458, 10.022], [0.037, 1.15, 10.025], [8.695, 7.12, 6.608], [5.312, 6.77, 2.265], [11.206, 3.394, 11.454], [1.858, 4.234, 1.082], [4.186, 8.233, 7.505], [5.682, 9.432, 2.64], [0.679, 6.555, 1.883], [7.633, 2.364, 3.729], [2.232, 9.362, 5.615], [6.185, 11.3, 10.795], [7.756, 4.88, 2.652], [4.874, 8.893, 11.48], [9.689, 11.082, 8.026], [9.144, 0.664, 10.92], [10.944, 5.071, 5.158], [2.123, 10.405, 2.623], [3.496, 2.692, 4.438], [2.087, 11.432, 11.442], [8.12, 3.943, 9.991], [1.96, 1.616, 2.749], [11.404, 0.572, 1.397], [6.312, 6.28, 5.034], [6.367, 8.666, 9.107], [0.715, 0.15, 6.947], [7.21, 6.05, 0.264], [1.348, 6.993, 4.852], [1.113, 6.022, 10.808], [1.023, 9.147, 10.161], [3.461, 5.729, 6.137], [10.318, 7.092, 3.723], [7.483, 1.492, 8.88], [1.595, 4.472, 3.614], [4.145, 7.88, 4.631], [7.793, 7.623, 3.33], [3.696, 0.609, 6.752], [6.0, 0.357, 4.621], [10.083, 5.939, 11.563], [6.475, 11.158, 7.247], [4.494, 4.325, 2.719], [6.518, 8.959, 5.337], [10.932, 9.277, 6.153]], "Ta": [[10.609, 11.14, 6.418], [4.528, 8.801, 9.418], [0.322, 5.907, 3.66], [2.867, 7.592, 6.09], [9.047, 3.445, 2.776], [2.622, 0.226, 1.523], [2.802, 3.376, 2.608], [0.082, 5.106, 0.594], [6.042, 5.106, 1.415], [10.705, 1.512, 11.59], [6.125, 10.281, 0.9], [11.068, 3.293, 5.946], [5.863, 7.95, 3.785], [1.09, 7.469, 9.532], [6.588, 3.765, 8.515]]}}, "run_times": ["melt and quench on the learned potential PET-MAD-S 1.6 (with VASP's single points, to correct its pressure), 6 runs (100 atoms): 6,060 to 10,302 s each on 4 vCPUs (AMD EPYC).", "r²SCAN+rVV10 relaxation in VASP, 6 runs (100 atoms): 539 to 1,971 s each on 16 vCPUs (AMD EPYC, Intel Xeon).", "r²SCAN response to a field in VASP, 3 runs (100 atoms): 2,204 to 5,669 s each on 16 vCPUs (AMD EPYC).", "r²SCAN response to a field in VASP (again, by damped steps, as the Born charges had missed their sum rule), 2 runs (100 atoms): 3,600 to 5,499 s each on 16 vCPUs (AMD EPYC).", "r²SCAN+rVV10 force constants in VASP (100 atoms): 982 s on 16 vCPUs (AMD EPYC).", "r²SCAN+rVV10 elastic constants in VASP, 6 runs (100 atoms): 916 to 1,858 s each on 16 vCPUs (AMD EPYC).", "HSE06 levels in VASP, 4 runs (100 atoms): 256 to 411 s each on 16 vCPUs (AMD EPYC, Intel Xeon).", "r²SCAN optical spectrum in VASP, 4 runs (100 atoms): 617 to 999 s each on 16 vCPUs (AMD EPYC, Intel Xeon).", "r²SCAN response to a field in VASP, with no result: 7,235 s on 16 vCPUs (AMD EPYC).", "r²SCAN response to a field in VASP (again, by damped steps, as the Born charges had missed their sum rule), with no result: 3,715 s on 16 vCPUs (AMD EPYC)."]}